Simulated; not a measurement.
{"formula": "CoAl2O4", "space_group": "P3m1", "property": "orbital make-up of the electronic states", "method": {"name": "r²SCAN+U (U = 2.3 eV on Co), with Löwdin's projections of the states", "program": "our DFT code", "known_error": "In our tests on eleven compounds of Cr to Ni, VASP's U, which acts on other orbitals than our DFT code's, gave the d states 1 to 9 points more of the valence edge, in one made the lowest empty state another band's, and moved the d states' centre up by up to 0.4 eV and the anion's p down by up to 0.6 in the five where those were compared, while another choice of orbitals often changes a share by 10 to 60% of itself."}, "notes": ["Our DFT code projects the states on free atoms' orbitals, made orthogonal by Löwdin's method, and our own script averages over energy, so counts and shares are approximate.", "A shell's centre is the mean energy of the middle 80% of its filled states, over all its element's atoms, and its marks are the means around their 10% and 90% points. Its count includes its share of the bonds, so a formally empty shell has one too.", "What a shell has below the lowest energy that is counted, as in the 2s bands of N, O and F, is left out, so its count can be short.", "Energies are from the valence-band top, and states are counted down to −12 eV. A shell may have gaps between its marks, so its centre is a mean and needn't be a level. Weight in a distant band can pull a mark far out, and the centre too.", "The U lowers the filled states of the shell that it acts on and raises the empty ones, so these figures depend on its size.", "The shares of the highest filled and the lowest empty state are means over any states that are degenerate with them. Those within 0.3 eV can differ, since a flatter band nearby can outweigh that state.", "The rest of the states lies in shells that aren't named, such as most elements' outer s, or in no orbital, as between the atoms. Most metals' empty p shells aren't projected on, so their neighbours' counts and shares take in part of that weight.", "The remaining notes are on the crystal's structure and ground state.", "In our tests on oxides, the gap in r²SCAN with a U missed measured ones by 0.5 eV on average, and was about as often too wide as too narrow.", "r²SCAN+U can choose the wrong magnetic order, or give one to a crystal that really has none."], "caution": "The crystal's structure or ground state is in some doubt; see the notes after the results.", "values": {"filled_shells": {"Co 3d": {"electrons_per_atom": 7.2, "centre_eV": -2.84, "lower_mark_eV": -5.8, "upper_mark_eV": -0.7}, "Al 3p": {"electrons_per_atom": 0.7, "centre_eV": -5.3, "lower_mark_eV": -6.9, "upper_mark_eV": -3.0}, "O 2p": {"electrons_per_atom": 5.2, "centre_eV": -4.25, "lower_mark_eV": -6.9, "upper_mark_eV": -2.0}}, "shares_within_0.3_eV_of_the_valence_band_top_percent": {"Co 3d": 54, "O 2p": 43, "Al 3p": 1, "the rest": 2}, "shares_within_0.3_eV_of_the_conduction_band_bottom_percent": {"Co 3d": 88, "O 2p": 5, "Al 3p": 1, "the rest": 6}, "shares_of_the_highest_filled_state_percent": {"Co 3d": 52, "O 2p": 46, "Al 3p": 1, "the rest": 2}, "shares_of_the_lowest_empty_state_percent": {"Co 3d": 94, "O 2p": 3, "the rest": 2}}, "structure": {"cell": {"a": 5.727, "c": 14.065}, "sites": [["Co", "1a", 0, 0, 0], ["Co", "1a", 0, 0, 0.2493], ["Co", "1a", 0, 0, 0.6234], ["Co", "1b", "1/3", "2/3", 0.3374], ["Co", "1b", "1/3", "2/3", 0.5817], ["Co", "1c", "2/3", "1/3", 0.9187], ["Al", "1b", "1/3", "2/3", 0.961], ["Al", "1c", "2/3", "1/3", 0.2927], ["Al", "1c", "2/3", "1/3", 0.6701], ["Al", "3d", 0.1684, 0.8316, 0.7937], ["Al", "3d", 0.5001, 0.4999, 0.1268], ["Al", "3d", 0.8353, 0.1647, 0.4577], ["O", "1a", 0, 0, 0.387], ["O", "1a", 0, 0, 0.8575], ["O", "1b", "1/3", "2/3", 0.1958], ["O", "1b", "1/3", "2/3", 0.7239], ["O", "1c", "2/3", "1/3", 0.0575], ["O", "1c", "2/3", "1/3", 0.5406], ["O", "3d", 0.154, 0.846, 0.5283], ["O", "3d", 0.1857, 0.8143, 0.0481], ["O", "3d", 0.4795, 0.5205, 0.8731], ["O", "3d", 0.522, 0.478, 0.381], ["O", "3d", 0.8135, 0.1865, 0.2042], ["O", "3d", 0.8352, 0.1648, 0.7192]], "relaxed_in": "r²SCAN+U (U = 2.3 eV on Co)", "starting_structure": "a calculated one from the Materials Project"}, "ground_state": {"method": "r²SCAN+U", "program": "our DFT code", "energy_above_hull_meV_per_atom": 14, "magnetic_order": "ferrimagnetic"}, "notes_on_the_results": {"notes": ["The remaining notes are on the crystal's structure and ground state.", "The crystal lies 14 meV per atom above another structure of this formula, one from the Materials Project in space group Fd-3m.", "The electrons with a U may settle in several states, and this is the lowest that a search found in this cell."]}, "run_times": {"this_property": ["Our DFT code, r²SCAN+U single point with density of states (42 atoms, 75 k-points, 484-point k-mesh for the density of states, spin-polarised): 9.1 min on 16 vCPUs (AMD EPYC)."]}}